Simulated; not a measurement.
{"material": "amorphous SiO₂/largely crystalline HfO₂ with an oxide layer of 50% Ce and 50% Y", "family": "dipole layers between amorphous silica and largely crystalline hafnia", "design": {"dopant": "Y", "codopant": "Ce", "share": 50}, "added_cations_1e14_per_cm2": {"Ce": 3.63, "Y": 3.63}, "method": "Learned potentials made this structure. NEP89 quenched the two films, and PET-MAD relaxed them, and then, with every mass set to 25 u, melted the middle of the stack at 5000 K, held it at 3200 K for 4.5 ps, cooled it to 1400 K in 9 ps and then to 100 K, and relaxed it. r²SCAN at 500 eV (PAW, Γ point, dipole correction) then relaxed it for up to 12 steps, towards 0.12 eV/Å. Atoms tagged 0 stayed where the potentials put them, and those tagged 2 moved as one body. The undoped stacks' and crystalline oxides' values were calculated beforehand in the DFT code, with the same PAW files. A threshold shift is the vacuum step of a blank, which is the same stack with a layer of HfO₂, less this stack's.", "check_against_measurements": "This method missed its check: for six elements, differences between mean shifts were 0.32 V off, where 0.25 was allowed and predicting no change gives 0.44. That supports a large change's direction, and not its size. The other quantities are unchecked. No measured shift was compared for Ce. Measured with Y alone, in other stacks: −0.14 V for 0.1 nm of its oxide, and −0.22 V for 0.7 nm (Zheng et al., IEEE Transactions on Electron Devices, 2022).", "limits": "There is no silicon channel, gate metal or fixed charge, and the layer was put at the interface by hand. The potentials have no explicit long-range electrostatics. PET-MAD's energies favour large dipoles more than r²SCAN's do, so it probably exaggerates differences between layers. The slab's free faces can set its gap. The melt's height is fixed by an assumed volume for each oxide, which the added thickness mostly repeats.", "note": "This is one small glass. Its step scatters from glass to glass by 0.6 to 1.2 V, depending on the layer, so only the mean of many is a prediction. A state's shares are as the DFT code divides it among the atoms, and another division would give other shares.", "zero_of_the_shifts": "The blank only adds HfO₂ to HfO₂, which should shift nothing, yet its vacuum step lies 0.26 ± 0.05 V from that of the stack with no layer, for an unknown cause. So the zero of these shifts is unsure by about that much, and those from the blank were mostly more negative than the measured ones.", "threshold_shift_of_all_cells_V": {"mean": -0.413, "standard_error": 0.062, "cells": 125, "mean_from_the_stack_with_no_layer": -0.145}, "r2SCAN": {"vacuum_step_hafnia_less_silica_eV": -1.206, "slab_gap_eV": 1.404, "highest_filled_state_shares": {"O": 0.92, "Si": 0.0, "Hf": 0.05, "Y": 0.02, "Ce": 0.01}, "lowest_empty_state_shares": {"O": 0.06, "Si": 0.0, "Hf": 0.0, "Y": 0.0, "Ce": 0.94}, "threshold_shift_V": -0.793, "largest_force_left_eV_per_angstrom": 0.104, "dopants": {"Ce": {"effective_coordination_number": 5.17, "oxygen_bond_angstrom": 2.246, "share_of_its_oxygens_on_Si": 0.25, "share_of_its_oxygens_on_Hf": 0.6}, "Y": {"effective_coordination_number": 5.68, "oxygen_bond_angstrom": 2.253, "share_of_its_oxygens_on_Si": 0.27, "share_of_its_oxygens_on_Hf": 0.68}}, "Si_O_Si_bridges": 44, "oxygens_on_one_Si": 8, "O_O_bonds": 0}, "HSE06_on_that_structure": {"vacuum_step_hafnia_less_silica_eV": -1.247, "slab_gap_eV": 2.707}, "structure_from_the_learned_potentials": {"cell_angstrom": [10.5, 10.5, 29.0], "elements": "O O O O Si O O Si O O O Si O O Si O O Si O O O O O O O O O O Si O Si O Si O O Si O Si O O O O Si O Si O O Si O O Si Si Si O O Si O O O O O Si Si O Si Si O Si Si Si O O O O O O O O O O O Hf Hf O Hf Hf O O O O O O O O O O O O O Hf O Hf O Hf O O O Hf O O O O Hf O O O O O Hf O Hf O Hf Hf Hf Hf Hf Hf Hf Hf O O O Hf Hf O O Hf O O O Hf O Hf O O Y Ce O O Y O O Ce Y Ce O Ce O O O O Y O O O", "tags": "1011110101001111001100110100100110001000100101010101011100000001010010011121111122212121112221212222221212111222111122121121111121221222222211121111111111111111111111", "positions_angstrom": [[1.083, 1.646, 9.881], [8.316, 8.392, 5.232], [4.226, 0.838, 14.66], [1.998, 2.128, 17.889], [1.529, 2.398, 11.26], [2.04, 3.424, 20.084], [6.318, 6.711, 5.054], [5.419, 10.446, 13.996], [1.421, 1.264, 5.308], [6.221, 0.742, 10.131], [6.534, 1.057, 5.733], [5.37, 5.598, 5.745], [3.87, 10.056, 9.966], [4.226, 4.986, 9.336], [8.51, 8.856, 11.281], [0.083, 2.856, 11.855], [9.181, 1.003, 5.374], [1.27, 0.757, 8.605], [7.653, 10.012, 11.989], [8.036, 2.106, 11.529], [0.269, 9.429, 5.508], [5.67, 9.144, 5.54], [8.061, 7.36, 11.83], [3.306, 7.548, 8.778], [2.613, 5.385, 7.349], [8.677, 4.654, 11.959], [7.86, 4.992, 7.91], [8.038, 2.604, 7.09], [4.002, 3.637, 10.241], [3.978, 0.631, 5.508], [2.709, 4.539, 5.964], [9.363, 6.132, 9.917], [2.734, 8.824, 9.676], [3.137, 3.019, 6.262], [5.168, 0.045, 7.806], [8.206, 8.943, 8.133], [1.471, 9.663, 9.045], [0.126, 0.5, 5.891], [1.202, 4.577, 5.372], [2.591, 0.856, 7.678], [4.881, 3.612, 11.598], [9.595, 8.329, 7.554], [6.825, 8.054, 5.815], [5.919, 6.917, 15.883], [2.78, 1.459, 6.177], [4.27, 2.232, 9.377], [8.992, 4.563, 5.57], [9.156, 6.143, 11.547], [10.44, 6.802, 5.58], [5.877, 1.064, 12.779], [10.389, 5.257, 6.053], [0.064, 8.139, 13.003], [3.793, 6.082, 8.189], [10.062, 9.05, 11.716], [9.286, 3.576, 9.644], [6.95, 0.908, 11.552], [3.939, 5.173, 5.077], [8.042, 10.459, 7.567], [7.034, 8.044, 7.444], [0.086, 0.824, 7.504], [4.993, 6.322, 7.146], [9.786, 8.22, 5.938], [7.77, 4.099, 6.56], [8.225, 8.947, 9.713], [9.235, 4.966, 8.779], [4.832, 0.685, 9.274], [6.305, 4.276, 5.902], [5.329, 0.082, 6.183], [9.137, 3.26, 11.24], [7.97, 1.132, 6.455], [10.423, 5.112, 7.687], [2.393, 8.37, 11.157], [1.905, 0.062, 19.587], [7.375, 1.637, 18.158], [5.757, 7.072, 23.892], [9.885, 7.14, 20.175], [1.652, 0.072, 16.214], [0.713, 6.414, 15.644], [4.666, 0.08, 20.232], [8.034, 5.626, 14.847], [8.52, 1.82, 22.13], [1.8, 8.817, 23.518], [4.386, 0.069, 22.419], [2.355, 5.286, 18.172], [9.633, 3.57, 22.419], [6.044, 5.338, 19.825], [5.798, 5.315, 21.936], [8.199, 3.559, 16.583], [4.631, 8.741, 18.22], [2.08, 8.444, 17.829], [8.199, 7.066, 23.945], [2.947, 0.068, 23.943], [3.271, 5.319, 22.131], [9.876, 3.504, 20.26], [0.506, 7.07, 23.89], [4.63, 3.57, 20.265], [5.757, 3.568, 23.894], [0.549, 8.816, 21.933], [2.948, 3.568, 23.946], [1.799, 5.318, 23.518], [8.198, 0.068, 23.943], [7.052, 8.817, 23.52], [7.096, 3.507, 19.976], [1.8, 1.816, 23.519], [10.02, 8.915, 18.271], [0.548, 5.319, 21.932], [9.929, 0.081, 20.282], [0.853, 8.794, 19.781], [7.108, 7.134, 20.04], [3.27, 1.82, 22.13], [8.522, 8.818, 22.129], [8.519, 5.319, 22.128], [8.549, 3.573, 18.596], [7.436, 5.393, 18.289], [4.262, 4.408, 15.016], [4.631, 7.0, 20.223], [8.198, 3.57, 23.946], [5.798, 1.81, 21.937], [3.401, 7.006, 18.559], [0.547, 1.809, 21.934], [3.405, 3.587, 18.61], [4.64, 1.922, 18.159], [7.05, 1.816, 23.521], [5.973, 8.884, 19.784], [0.463, 1.667, 16.533], [8.565, 7.168, 18.574], [0.844, 1.841, 19.866], [9.811, 5.153, 15.919], [4.385, 3.569, 22.423], [5.937, 1.728, 19.784], [2.948, 7.068, 23.944], [5.798, 8.816, 21.936], [0.213, 3.331, 15.552], [9.636, 0.069, 22.417], [7.05, 5.318, 23.521], [3.27, 8.818, 22.129], [0.507, 3.57, 23.888], [4.385, 7.07, 22.42], [5.758, 0.069, 23.892], [0.506, 0.068, 23.89], [9.305, 0.439, 16.406], [8.673, 0.029, 18.646], [2.043, 7.188, 20.032], [9.636, 7.069, 22.417], [4.818, 5.202, 18.181], [2.398, 1.511, 12.292], [0.805, 5.306, 19.748], [3.257, 0.008, 17.79], [4.835, 9.141, 13.304], [7.195, 0.078, 20.095], [0.435, 8.482, 16.073], [6.656, 10.161, 15.001], [9.447, 8.387, 14.185], [6.211, 4.814, 16.019], [2.864, 9.784, 12.643], [7.477, 7.815, 14.931], [10.455, 6.596, 12.427], [4.407, 2.928, 13.633], [8.883, 7.314, 16.566], [7.447, 8.911, 18.253], [6.317, 2.957, 14.735], [1.367, 8.683, 13.771], [7.462, 1.541, 15.924], [9.972, 1.886, 18.346], [9.885, 5.168, 18.016], [2.43, 3.654, 10.741]]}, "structure_after_r2SCAN": {"cell_angstrom": [10.5, 10.5, 29.0], "elements": "O O O O Si O O Si O O O Si O O Si O O Si O O O O O O O O O O Si O Si O Si O O Si O Si O O O O Si O Si O O Si O O Si Si Si O O Si O O O O O Si Si O Si Si O Si Si Si O O O O O O O O O O O Hf Hf O Hf Hf O O O O O O O O O O O O O Hf O Hf O Hf O O O Hf O O O O Hf O O O O O Hf O Hf O Hf Hf Hf Hf Hf Hf Hf Hf O O O Hf Hf O O Hf O O O Hf O Hf O O Y Ce O O Y O O Ce Y Ce O Ce O O O O Y O O O", "tags": "1011110101001111001100110100100110001000100101010101011100000001010010011121111122212121112221212222221212111222111122121121111121221222222211121111111111111111111111", "positions_angstrom": [[1.051, 1.667, 9.861], [8.316, 8.392, 5.232], [4.171, 0.851, 14.573], [1.922, 2.382, 17.577], [1.518, 2.411, 11.228], [1.938, 3.668, 19.772], [6.318, 6.711, 5.054], [5.428, 10.542, 13.951], [1.421, 1.264, 5.308], [6.238, 0.784, 10.099], [6.534, 1.057, 5.733], [5.37, 5.598, 5.745], [3.882, 10.071, 9.978], [4.232, 4.987, 9.325], [8.498, 8.897, 11.238], [0.091, 2.88, 11.86], [9.181, 1.003, 5.374], [1.27, 0.757, 8.605], [7.666, 10.06, 11.977], [8.049, 2.14, 11.536], [0.269, 9.429, 5.508], [5.67, 9.144, 5.54], [8.04, 7.405, 11.81], [3.32, 7.558, 8.756], [2.613, 5.385, 7.349], [8.688, 4.688, 11.948], [7.86, 4.992, 7.91], [8.038, 2.604, 7.09], [3.995, 3.639, 10.214], [3.978, 0.631, 5.508], [2.709, 4.539, 5.964], [9.337, 6.152, 9.9], [2.751, 8.821, 9.661], [3.137, 3.019, 6.262], [5.168, 0.045, 7.806], [8.206, 8.943, 8.133], [1.487, 9.672, 9.055], [0.126, 0.5, 5.891], [1.202, 4.577, 5.372], [2.591, 0.856, 7.678], [4.872, 3.622, 11.564], [9.595, 8.329, 7.554], [6.825, 8.054, 5.815], [5.789, 7.098, 15.515], [2.78, 1.459, 6.177], [4.256, 2.236, 9.353], [8.992, 4.563, 5.57], [9.14, 6.183, 11.526], [10.44, 6.802, 5.58], [5.85, 1.134, 12.716], [10.389, 5.257, 6.053], [0.087, 8.241, 12.861], [3.793, 6.082, 8.189], [10.08, 9.068, 11.513], [9.301, 3.583, 9.644], [6.95, 0.954, 11.524], [3.939, 5.173, 5.077], [8.042, 10.459, 7.567], [7.034, 8.044, 7.444], [0.086, 0.824, 7.504], [4.993, 6.322, 7.146], [9.786, 8.22, 5.938], [7.77, 4.099, 6.56], [8.121, 8.96, 9.701], [9.235, 4.966, 8.779], [4.836, 0.698, 9.262], [6.305, 4.276, 5.902], [5.329, 0.082, 6.183], [9.149, 3.292, 11.237], [7.97, 1.132, 6.455], [10.423, 5.112, 7.687], [2.436, 8.346, 11.138], [1.795, 0.318, 19.283], [7.3, 1.876, 17.825], [5.633, 7.308, 23.579], [9.78, 7.377, 19.875], [1.616, 0.317, 15.933], [0.612, 6.679, 15.403], [4.552, 0.315, 19.884], [7.938, 5.854, 14.529], [8.395, 2.056, 21.816], [1.675, 9.053, 23.205], [4.262, 0.304, 22.106], [2.253, 5.543, 17.884], [9.509, 3.806, 22.106], [5.929, 5.569, 19.526], [5.674, 5.551, 21.623], [8.105, 3.838, 16.289], [4.543, 8.966, 17.908], [1.981, 8.71, 17.571], [8.075, 7.302, 23.631], [2.823, 0.304, 23.63], [3.146, 5.555, 21.818], [9.769, 3.742, 19.955], [0.382, 7.306, 23.577], [4.521, 3.816, 19.948], [5.633, 3.804, 23.581], [0.425, 9.052, 21.62], [2.823, 3.804, 23.633], [1.675, 5.554, 23.205], [8.074, 0.303, 23.629], [6.927, 9.053, 23.206], [6.994, 3.733, 19.667], [1.675, 2.052, 23.205], [9.912, 9.129, 17.974], [0.423, 5.555, 21.619], [9.815, 0.318, 19.962], [0.75, 9.04, 19.487], [7.004, 7.359, 19.753], [3.146, 2.055, 21.817], [8.397, 9.053, 21.816], [8.395, 5.555, 21.815], [8.461, 3.808, 18.308], [7.32, 5.619, 18.0], [4.062, 4.447, 14.976], [4.523, 7.232, 19.911], [8.074, 3.806, 23.633], [5.673, 2.046, 21.623], [3.282, 7.256, 18.267], [0.423, 2.045, 21.621], [3.301, 3.835, 18.294], [4.549, 2.168, 17.848], [6.926, 2.052, 23.207], [5.879, 9.114, 19.48], [0.418, 1.912, 16.242], [8.456, 7.386, 18.286], [0.739, 2.091, 19.568], [9.706, 5.425, 15.648], [4.26, 3.805, 22.109], [5.84, 1.968, 19.468], [2.823, 7.304, 23.631], [5.674, 9.052, 21.623], [0.099, 3.57, 15.275], [9.512, 0.305, 22.104], [6.926, 5.554, 23.207], [3.146, 9.054, 21.816], [0.383, 3.806, 23.575], [4.261, 7.306, 22.106], [5.633, 0.305, 23.579], [0.382, 0.304, 23.577], [9.299, 0.637, 16.119], [8.572, 0.251, 18.335], [1.942, 7.436, 19.748], [9.512, 7.305, 22.104], [4.726, 5.434, 17.865], [2.389, 1.511, 12.243], [0.706, 5.55, 19.459], [3.199, 0.251, 17.52], [4.963, 9.179, 13.268], [7.087, 0.327, 19.781], [0.329, 8.765, 15.846], [6.685, 10.346, 14.936], [9.43, 8.626, 13.96], [6.086, 5.05, 15.788], [2.966, 9.81, 12.565], [7.389, 7.988, 14.564], [10.44, 6.663, 12.384], [4.258, 2.995, 13.572], [8.746, 7.504, 16.273], [7.353, 9.133, 17.981], [6.18, 3.148, 14.539], [1.38, 8.815, 13.617], [7.515, 1.822, 15.606], [9.889, 2.138, 18.029], [9.777, 5.412, 17.743], [2.423, 3.664, 10.717]]}, "run_times": ["melt and quench of 2 cells with the learned potential PET-MAD, 64 runs (166 atoms): 2,122 to 6,489 s each on 4 vCPUs (AMD EPYC, Intel Xeon).", "r²SCAN relaxation, 128 runs (166 atoms): 437 to 18,633 s each on 16 vCPUs (AMD EPYC, Intel Xeon).", "HSE06 single point, 4 runs (166 atoms): 492 to 839 s each on 16 vCPUs (AMD EPYC)."]}